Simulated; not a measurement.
{"formula": "Rb4TlAc3O8", "space_group": "R-3m", "property": "Bader charges", "method": {"name": "r²SCAN, with Bader's analysis of the density", "program": "our DFT code", "known_error": "In our tests on over 100 crystals, our DFT code's and VASP's mean charges of an element differed by 0.01 e in the median, and by about 0.3 e at most, in perchlorates, where our DFT code's match a calculation with all the electrons."}, "notes": ["Sites are numbered by element in the order of the structure's list, and are given only where an element's atoms differ by 0.05 e or more.", "A Bader charge is not an oxidation state: in a salt it's usually smaller, and in an alloy it also counts how the atoms share the space.", "Our own script averages the atoms' charges, and gives any maximum of the density on a bond between two like atoms of a non-metal or metalloid to those atoms.", "The values leave out spin–orbit coupling.", "The remaining notes are on the crystal's structure and ground state.", "The gap in r²SCAN is typically 20 to 30% too narrow, by our tests.", "With spin–orbit coupling a gap in r²SCAN is usually too narrow, so it needn't be nearer the real one than the gap without."], "values": {"mean_charges_e": {"Rb": 0.81, "Tl": 1.38, "Ac": 2.18, "O": -1.4}, "charges_of_unlike_sites_e": {"O1": -1.48, "O2": -1.37}, "mean_basin_volumes_Å3": {"Rb": 25.5, "Tl": 19.2, "Ac": 22.4, "O": 17.1}}, "structure": {"cell": {"a": 7.552, "c": 19.744}, "sites": [["Rb", "3a", 0, 0, 0], ["Rb", "9e", 0.5, 0, 0], ["Tl", "3b", 0, 0, 0.5], ["Ac", "9d", 0.5, 0, 0.5], ["O", "6c", 0, 0, 0.2287], ["O", "18h", 0.1613, 0.8387, 0.5638]], "relaxed_in": "r²SCAN", "starting_structure": "a calculated one from the Alexandria database"}, "ground_state": {"method": "r²SCAN", "program": "our DFT code", "energy_above_hull_meV_per_atom": 52, "magnetic_order": "none"}, "notes_on_the_results": {"notes": ["The remaining notes are on the crystal's structure and ground state.", "The crystal's relaxation began in space group C2/m with 16 atoms in the primitive cell, and ended within 0.03 Å of the higher symmetry of space group R-3m."]}, "run_times": {"this_property": ["Our DFT code, r²SCAN single point with Bader charges (16 atoms, 5×5×5 k-mesh): 18 s on 16 vCPUs (Intel Xeon)."]}}